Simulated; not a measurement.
{"series": "Ions by the loss of acac from Zn(acac)X, in the gas", "what_changes": "the ligand X", "about": "These values are gathered from the members' own records, and the series may have further members that aren't given here. A pair of members is compared in the methods that have both. The methods disagree on it if two put it in opposite orders, each by more than any stated margin, and it's otherwise too close to tell if one is within that margin. Signs are counted likewise. A percentage is null where the mean size is within the margin. Agreement between methods doesn't show that they're right.", "quantities": [{"quantity": "the threshold at 0 K of dissociative attachment, with the electron on what is lost, in eV", "methods_and_checks": ["A threshold is the least energy that an electron has to bring for the parts at rest, with no barrier or resonance calculated, and a negative one means that the step gives out energy. Single points in PySCF, in a triple-zeta basis with diffuse functions (quadruple zeta for CCSD(T)), on ωB97X-D3(BJ) structures, with a shared spin–orbit shift and, unless the value is vertical, zero-point energy. A member may never have been made. Each ion has the lowest form that any start reached. Other isomers weren't searched for, and may lie lower. Thresholds of attachment aren't checked against measurements."], "members": [{"member": "e⁻ + ZnF(acac) → ZnF + acac⁻ (X = F)", "ωB97M-V": 1.36, "PBE0-D3(BJ)": 1.29, "r²SCAN-D4": 1.29, "B2GP-PLYP-D3(BJ)": 1.38}, {"member": "e⁻ + ZnCl(acac) → ZnCl + acac⁻ (X = Cl)", "ωB97M-V": 1.42, "PBE0-D3(BJ)": 1.35, "r²SCAN-D4": 1.36, "B2GP-PLYP-D3(BJ)": 1.45}, {"member": "e⁻ + Zn(OH)(acac) → Zn(OH) + acac⁻ (X = OH, hydroxo)", "ωB97M-V": 1.38, "PBE0-D3(BJ)": 1.31, "r²SCAN-D4": 1.3, "B2GP-PLYP-D3(BJ)": 1.4}, {"member": "e⁻ + Zn(acac)2 → Zn(acac) + acac⁻ (X = acac, acetylacetonato)", "ωB97M-V": 1.57, "PBE0-D3(BJ)": 1.5, "r²SCAN-D4": 1.49, "B2GP-PLYP-D3(BJ)": 1.59}], "agreement": {"margin": 0.05, "all methods": {"on_each_member's_sign": {"agree": 4, "disagree": 0}, "on_each_pair's_order": {"agree": 4, "disagree": 0, "too_close_to_tell": 2}}, "PBE0-D3(BJ) against ωB97M-V": {"on_each_member's_sign": {"agree": 4, "disagree": 0}, "on_each_pair's_order": {"agree": 4, "disagree": 0, "too_close_to_tell": 2}, "mean_difference": -0.07, "mean_absolute_difference_as_percent_of_the_mean_size": 4.9, "mean_absolute_difference_in_changes_between_members_as_percent_of_their_mean_size": 0.0}, "r²SCAN-D4 against ωB97M-V": {"on_each_member's_sign": {"agree": 4, "disagree": 0}, "on_each_pair's_order": {"agree": 4, "disagree": 0, "too_close_to_tell": 2}, "mean_difference": -0.0725, "mean_absolute_difference_as_percent_of_the_mean_size": 5.1, "mean_absolute_difference_in_changes_between_members_as_percent_of_their_mean_size": 10.4}, "B2GP-PLYP-D3(BJ) against ωB97M-V": {"on_each_member's_sign": {"agree": 4, "disagree": 0}, "on_each_pair's_order": {"agree": 4, "disagree": 0, "too_close_to_tell": 2}, "mean_difference": 0.0225, "mean_absolute_difference_as_percent_of_the_mean_size": 1.6, "mean_absolute_difference_in_changes_between_members_as_percent_of_their_mean_size": 4.5}}}, {"quantity": "the threshold at 0 K of dissociative ionisation, in eV", "methods_and_checks": ["A threshold is the least energy that an electron has to bring for the parts at rest, with no barrier or resonance calculated, and a negative one means that the step gives out energy. Single points in PySCF, in a triple-zeta basis with diffuse functions (quadruple zeta for CCSD(T)), on ωB97X-D3(BJ) structures, with a shared spin–orbit shift and, unless the value is vertical, zero-point energy. A member may never have been made. Each ion has the lowest form that any start reached. Other isomers weren't searched for, and may lie lower. The check that follows covers only the members that are marked as within it. On 16 measured thresholds of dissociative ionisation (of halomethanes, three hydrides and three carbonyls), ωB97M-V is off by a mean of 0.25 eV (2.1%), which passes the limit of 3% that was set beforehand, as do its trends."], "members": [{"member": "e⁻ + ZnF(acac) → ZnF⁺ + acac + 2 e⁻ (X = F)", "ωB97M-V": 13.45, "PBE0-D3(BJ)": 13.48, "r²SCAN-D4": 13.66, "B2GP-PLYP-D3(BJ)": 13.62}, {"member": "e⁻ + ZnCl(acac) → ZnCl⁺ + acac + 2 e⁻ (X = Cl)", "ωB97M-V": 13.01, "PBE0-D3(BJ)": 13.0, "r²SCAN-D4": 13.2, "B2GP-PLYP-D3(BJ)": 13.18}, {"member": "e⁻ + Zn(OH)(acac) → Zn(OH)⁺ + acac + 2 e⁻ (X = OH, hydroxo)", "ωB97M-V": 12.73, "PBE0-D3(BJ)": 12.71, "r²SCAN-D4": 12.87, "B2GP-PLYP-D3(BJ)": 12.86}, {"member": "e⁻ + Zn(acac)2 → Zn(acac)⁺ + acac + 2 e⁻ (X = acac, acetylacetonato)", "ωB97M-V": 11.05, "PBE0-D3(BJ)": 11.01, "r²SCAN-D4": 11.12, "B2GP-PLYP-D3(BJ)": 11.19}], "agreement": {"margin": 0.05, "all methods": {"on_each_member's_sign": {"agree": 4, "disagree": 0}, "on_each_pair's_order": {"agree": 6, "disagree": 0}}, "PBE0-D3(BJ) against ωB97M-V": {"on_each_member's_sign": {"agree": 4, "disagree": 0}, "on_each_pair's_order": {"agree": 6, "disagree": 0}, "mean_difference": -0.01, "mean_absolute_difference_as_percent_of_the_mean_size": 0.2, "mean_absolute_difference_in_changes_between_members_as_percent_of_their_mean_size": 2.9}, "r²SCAN-D4 against ωB97M-V": {"on_each_member's_sign": {"agree": 4, "disagree": 0}, "on_each_pair's_order": {"agree": 6, "disagree": 0}, "mean_difference": 0.152, "mean_absolute_difference_as_percent_of_the_mean_size": 1.2, "mean_absolute_difference_in_changes_between_members_as_percent_of_their_mean_size": 6.3}, "B2GP-PLYP-D3(BJ) against ωB97M-V": {"on_each_member's_sign": {"agree": 4, "disagree": 0}, "on_each_pair's_order": {"agree": 6, "disagree": 0}, "mean_difference": 0.152, "mean_absolute_difference_as_percent_of_the_mean_size": 1.2, "mean_absolute_difference_in_changes_between_members_as_percent_of_their_mean_size": 2.0}}}, {"quantity": "the threshold at 0 K of dissociative attachment, with the electron on what remains, in eV", "methods_and_checks": ["A threshold is the least energy that an electron has to bring for the parts at rest, with no barrier or resonance calculated, and a negative one means that the step gives out energy. Single points in PySCF, in a triple-zeta basis with diffuse functions (quadruple zeta for CCSD(T)), on ωB97X-D3(BJ) structures, with a shared spin–orbit shift and, unless the value is vertical, zero-point energy. A member may never have been made. Each ion has the lowest form that any start reached. Other isomers weren't searched for, and may lie lower. Thresholds of attachment aren't checked against measurements."], "members": [{"member": "e⁻ + ZnF(acac) → ZnF⁻ + acac (X = F)", "ωB97M-V": 2.1, "PBE0-D3(BJ)": 2.1, "r²SCAN-D4": 2.12, "B2GP-PLYP-D3(BJ)": 2.28}, {"member": "e⁻ + ZnCl(acac) → ZnCl⁻ + acac (X = Cl)", "ωB97M-V": 1.98, "PBE0-D3(BJ)": 1.97, "r²SCAN-D4": 2.03, "B2GP-PLYP-D3(BJ)": 2.16}, {"member": "e⁻ + Zn(OH)(acac) → Zn(OH)⁻ + acac (X = OH, hydroxo)", "ωB97M-V": 2.53, "PBE0-D3(BJ)": 2.52, "r²SCAN-D4": 2.54, "B2GP-PLYP-D3(BJ)": 2.7}, {"member": "e⁻ + Zn(acac)2 → Zn(acac)⁻ + acac (X = acac, acetylacetonato)", "ωB97M-V": 2.9, "PBE0-D3(BJ)": 2.88, "r²SCAN-D4": 2.95, "B2GP-PLYP-D3(BJ)": 3.08}], "agreement": {"margin": 0.05, "all methods": {"on_each_member's_sign": {"agree": 4, "disagree": 0}, "on_each_pair's_order": {"agree": 6, "disagree": 0}}, "PBE0-D3(BJ) against ωB97M-V": {"on_each_member's_sign": {"agree": 4, "disagree": 0}, "on_each_pair's_order": {"agree": 6, "disagree": 0}, "mean_difference": -0.01, "mean_absolute_difference_as_percent_of_the_mean_size": 0.4, "mean_absolute_difference_in_changes_between_members_as_percent_of_their_mean_size": 1.9}, "r²SCAN-D4 against ωB97M-V": {"on_each_member's_sign": {"agree": 4, "disagree": 0}, "on_each_pair's_order": {"agree": 6, "disagree": 0}, "mean_difference": 0.0325, "mean_absolute_difference_as_percent_of_the_mean_size": 1.4, "mean_absolute_difference_in_changes_between_members_as_percent_of_their_mean_size": 4.7}, "B2GP-PLYP-D3(BJ) against ωB97M-V": {"on_each_member's_sign": {"agree": 4, "disagree": 0}, "on_each_pair's_order": {"agree": 6, "disagree": 0}, "mean_difference": 0.178, "mean_absolute_difference_as_percent_of_the_mean_size": 7.5, "mean_absolute_difference_in_changes_between_members_as_percent_of_their_mean_size": 0.9}}}]}